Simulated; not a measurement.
{"formula": "HfRh", "space_group": "Pm-3m", "property": "sound speeds, the Debye temperature, and rough estimates of the thermal conductivity", "method": {"name": "Christoffel's equation for sound, starting from the crystal as relaxed in rev-vdW-DF2", "program": "VASP 6.6.1", "run_in": "rev-vdW-DF2", "by_quantity": ["Debye temperature, longitudinal speed of sound, transverse speed of sound: rev-vdW-DF2, from the elastic constants"], "in_general": "The elastic constants, from strained cells in the ground state's own method, give the speeds and the Debye temperature. Cahill's model gives the conductivity of a glass, and Slack's formula a rough one for the crystal, with no scattering calculated and the anharmonicity guessed from Poisson's ratio. In our test on 51 measured crystals, with r²SCAN's elastic constants, Slack's was typically off by a factor of 2.6, either way. The ground state's own program gives the stresses. Our own scripts fit the elastic constants to them, and apply the published formulas."}, "values": {"longitudinal_sound_speed_of_a_polycrystal_in_km/s": 4.02, "shear_sound_speed_of_a_polycrystal_in_km/s": 1.32, "Debye_mean_of_the_sound_speeds_in_km/s": 1.4, "highest_sound_speed_in_any_direction_in_km/s": 4.4, "lowest_sound_speed_in_any_direction_in_km/s": 0.63, "acoustic_impedance_of_a_polycrystal_in_MRayl": 54.9, "Debye_temperature_from_the_elastic_constants_in_K": 162, "least_lattice_thermal_conductivity_at_300_K_by_Cahill's_model_in_W/(m_K)": 0.52, "lattice_thermal_conductivity_at_300_K_by_Slack's_formula_in_W/(m_K)": null}, "structure": {"cell": {"a": 3.248}, "sites": [["Hf", "1a", 0, 0, 0], ["Rh", "1b", 0.5, 0.5, 0.5]], "relaxed_in": "rev-vdW-DF2", "starting_structure": "a measured one from the Crystallography Open Database"}, "notes_on_the_results": {"notes": ["Sound, from the elastic constants by VASP's rev-vdW-DF2: in a polycrystal 4.02 km/s lengthwise and 1.32 in shear, from a bulk modulus of 189 GPa, a shear modulus of 23.7 GPa and a density of 13.64 g/cm³. Its acoustic impedance is 54.9 MRayl.", "The three waves' speeds in km/s are 3.79, 2.03 and 2.03 along a. Over all directions they range from 0.63 to 4.40.", "Debye temperature: 162 K, from a mean speed of 1.40 km/s, which is over the single crystal's directions and weights the slowest waves most.", "Cahill's model gives 0.52 W/(m K) at 300 K for the conductivity that its lattice would have as a glass, which is roughly the least that it could have.", "In rev-vdW-DF2 it is a metal, whose electrons carry and scatter heat, so Slack's estimate is left out."]}, "run_times": {"this_calculation": ["The learned potential PET-OMat, finite-difference Hessian to precondition DFT's relaxation, 2 runs (2 atoms): 1 s each on 4 vCPUs (AMD EPYC).", "VASP, rev-vdW-DF2 relaxation in a fixed cell for the elastic constants, 2 runs (2 atoms, 25×25×25 k-mesh, 1 step): 3.6 to 6.3 min each on 16 vCPUs (AMD EPYC).", "Together these used 2.7 vCPU-hours."]}}